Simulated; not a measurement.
{"property": "binding energies and charge levels of a defect pair", "host": "zinc-blende ZnTe", "formula": "ZnTe", "space_group": "F-43m", "defect": "Al on a site of Zn next to P on a site of Te", "symbol": "Al_Zn–P_Te", "method": "The defects' values and the gaps are calculated by DFT, and not measured. The main ones are the hybrid HSE06's, with r²SCAN's beside them where those were obtained. The program is the DFT code (and for some runs version 0.2.0), a plane-wave PAW code, at 420 eV, with one mean-value k-point in each supercell. In every functional the cell is held at r²SCAN's lattice, and the host's sites and the distances between them are r²SCAN's. At each charge r²SCAN relaxed many starts in the small cell (sites, bonds made or broken, spins and random moves), and the best of those in the main cell. HSE06 then relaxed the best few at the charges that might be stable, with further starts where a carrier might settle on one atom. Charged cells have Kumagai and Oba's correction (Phys. Rev. B 89, 195205), by our own code, with the static permittivity. Band edges are the perfect crystal's in the same functional, a hybrid's from a coarse mesh plus r²SCAN's change to a fine one, and they aren't shifted to the measured gap. As a check of the size, r²SCAN's lowest structures were relaxed again in the large cell. There is no spin–orbit coupling, dispersion term or vibrational energy. Each run's spin is collinear and fixed. Open shells with no net spin were tried only on dangling bonds in a covalent crystal, or where some moments had turned over by themselves. Holes on separate anions were mostly tried only with parallel spins, so their net spin is undecided.", "known_error": "Against 60 measured levels of pairs, most of them in Si and none a deep one in an oxide, this method's HSE06 missed by 0.09 eV on average and by at most 0.42, so close levels or spins may be in the wrong order, and 14 of the 60 came out metastable or at or beyond a band's edge. Against 18 measured binding energies HSE06 missed by 0.21 eV on average and by at most 0.74, nearly always binding too strongly. Other functionals' values weren't checked against measurements. Levels in wide-gap oxides and nitrides are probably less sure, since they move with the share of exact exchange. The large cell moved about 95% of r²SCAN's levels and bindings by 0.09 eV or less, though it tends to move a layered host's further. Searching 61 defects again, with three times the random moves, found a lower state in HSE06 for 5 of them, by 0.2 to 0.5 eV, and at 7 of 183 stable charges.", "definitions": "The two parts are nearest neighbours of their kinds of site, and an interstitial lies beside its partner or on an atom beside it. A binding energy is the separate parts' energy less the pair's, so it's positive where they attract. At a fixed charge the parts share it in the cheapest way that their counted states allow, which may leave a hole (h⁺) or an electron (e⁻) to the crystal. At a given Fermi level each has its own stable charge, and electrons come and go at that level. A neutral defect is the lowest of its neutral state and its charged ones with their carriers given to the crystal, at the band's edge or self-trapped. Each charge has the lowest sites, shape and spin that were found for it, so a level may join states on unlike sites. Levels are thermodynamic. Stable charges, structures and unlabelled values are HSE06's. A level at or just beyond an edge is of a localised state, and may lie inside the real gap, above all where HSE06's is too narrow. Another functional's values are for the same charges, from its own valence band, and may lie outside its own gap. They're left out where no such state was obtained in it, or its lowest isn't counted. A state isn't counted if a carrier has over 30% of its weight spread on the far half of the atoms, so shallow, hydrogen-like levels are missing, and such a donor or acceptor shows as charged across the gap. Nor is one in which the host breaks down at an extreme charge, by joining its anions with more holes than the parts bring or by further atoms leaving their sites, though most that have a milder charge's shape do count, as do most pairs with v_O at +2. Such states weren't searched in full. A state's energy is its cell's less the perfect cell's, with its electrons exchanged at the valence band's top and no reservoir for its atoms. Its nearest atoms are in Å from its middle. An atom's moment is the spin in its share of the cell, which can be a neighbour's dangling bond's. A small v is a vacancy.", "notes_with_values_in_HSE06_unless_they_name_another_method": ["Some of these results are doubtful; see the notes after them."], "band_gap_eV": {"HSE06": 2.24, "r2SCAN": 1.79}, "binding_energies": {"at_fixed_charge": [{"reaction": "Al_Zn(+1) + P_Te(-1) → Al_Zn–P_Te(0)", "binding_eV": {"HSE06": 0.61, "r2SCAN": 0.57, "r2SCAN_in_the_large_cell": 0.57}}], "by_fermi_level_in_HSE06": [{"fermi_level": "the valence band's top", "reaction": "Al_Zn(+1) + P_Te(-1) → Al_Zn–P_Te(0)", "binding_eV": {"HSE06": 0.61}}, {"fermi_level": "mid-gap", "reaction": "Al_Zn(+1) + P_Te(-1) → Al_Zn–P_Te(0)", "binding_eV": {"HSE06": 0.61}}, {"fermi_level": "the conduction band's bottom", "reaction": "Al_Zn(+1) + P_Te(-1) → Al_Zn–P_Te(0)", "binding_eV": {"HSE06": 0.61}}], "between_neutral_defects_in_HSE06": {"binding_eV": {"HSE06": 2.85}, "with_their_carriers_in_the_crystal": ["Al_Zn(+1)", "P_Te(-1)"]}, "further_apart_in_r2SCAN": {"charge": 0, "about": "Some pairings beyond nearest neighbours, on the nearest pair's kinds of site, each relaxed once at its spin, with no search. A negative energy means that it's bound more strongly.", "pairings": [{"sites_apart_Å": 5.07, "energy_above_the_nearest_pair_eV": {"r2SCAN": 0.28}}]}}, "stable_charges_in_HSE06": [0], "charge_transition_levels": [], "parts_alone": {"Al_Zn": {"stable_charges_in_HSE06": [1], "charge_transition_levels": [], "levels_at_or_just_beyond_an_edge_in_HSE06": [{"transition": "(+1/-1)", "above_valence_band_eV": {"HSE06": 2.27, "r2SCAN": 1.94, "r2SCAN_in_the_large_cell": 1.94}, "below_conduction_band_in_HSE06_eV": -0.03}]}, "P_Te": {"stable_charges_in_HSE06": [-1], "charge_transition_levels": []}}, "states": [{"method": "HSE06", "charge": 2, "stable_for_fermi_levels_eV": null, "net_spin_μB": 0, "structure": "One P lies 0.96 Å from a 4-fold site of Te, with 2 Zn at 2.37 to 2.44 Å, 1 Al at 2.41 Å and 1 Te at 2.57 Å. One Al lies on a 4-fold site of Zn, with 1 P at 2.41 Å and 3 Te at 2.61 to 2.68 Å. Those two atoms are 2.41 Å apart. Of the host's other atoms, these have drawn apart: Zn–Te from 2.65 to 4.12 Å.", "energy_eV": {"HSE06": 9010.706}, "of_which_Kumagai_Oba_correction_eV": 0.305}, {"method": "HSE06", "charge": 0, "stable_for_fermi_levels_eV": [0.0, 2.24], "net_spin_μB": 0, "structure": "One Al lies on a 4-fold site of Zn, with 1 P at 2.33 Å and 3 Te at 2.67 to 2.68 Å. One P lies on a 4-fold site of Te, with 1 Al at 2.33 Å and 3 Zn at 2.36 Å. Those two atoms are 2.33 Å apart.", "energy_eV": {"HSE06": 9009.708}, "of_which_Kumagai_Oba_correction_eV": 0, "nearest_atoms": ["Al 0.67 0.67 -0.67", "P -0.67 -0.67 0.67", "Zn 0.68 -2.04 2.04", "Zn -2.04 0.68 2.04", "Zn -2.04 -2.04 -0.68", "Te -0.68 2.30 -2.30", "Te 2.30 2.30 0.69", "Te 2.30 -0.68 -2.30"]}], "search": {"charges_tried": [-2, -1, 0, 1, 2, 3, 4], "r2SCAN_relaxations_in_the_small_cell": 295, "r2SCAN_relaxations_in_the_main_cell": 25, "HSE06_relaxations": 5}, "host_crystal": {"lattice": "relaxed in r²SCAN", "primitive_cell_Å": ["3.0569 -3.0569 0.0000", "-3.0569 0.0000 -3.0569", "3.0569 3.0569 0.0000"], "atoms_Å": ["Zn 0.0000 0.0000 0.0000", "Te 1.5284 -1.5284 -1.5284"], "static_permittivity_in_r2SCAN_xx_yy_zz": [10.5, 10.5, 10.5], "supercells": {"small": {"atoms": 64, "nearest_image_Å": 12.2}, "main": {"atoms": 216, "nearest_image_Å": 18.3, "matrix": [[-3, -6, -3], [-3, 0, 3], [-3, 0, -3]], "k_point": [0.23, -0.23, -0.25]}, "large": {"atoms": 384, "nearest_image_Å": 24.5}}}, "notes_on_the_results": {"notes_with_values_in_HSE06_unless_they_name_another_method": ["For P_Te(0), 1 of 5 relaxations in HSE06 gave no result, so a lower state may be missing."]}, "run_times": ["search of many r²SCAN relaxations, four at a time, in the small cell, 11 runs (64 atoms): 1,060 to 3,099 s each on 16 vCPUs (AMD EPYC).", "r²SCAN relaxation, in the main cell, 27 runs: 6 to 25 s each on one H100.", "HSE06 band edges, in the primitive cell (2 atoms): 12 s on 32 vCPUs (AMD EPYC).", "r²SCAN band edges, in the primitive cell, 2 runs (2 atoms): 6 to 27 s each on 32 vCPUs (AMD EPYC).", "HSE06 relaxation, in the main cell, 6 runs: 19 to 7,381 s each on one H100.", "r²SCAN relaxation, in the large cell, 2 runs: 12 to 17 s each on one H100."]}